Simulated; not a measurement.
{"formula": "SbTeI", "space_group": "C2/m", "property": "the gap's shift by zero-point motion and by warming, and its slope", "method": {"name": "the gap with temperature, starting from the crystal as relaxed in r²SCAN+rVV10", "program": "VASP 6.6.1; our DFT code; the learned potential PET-OMAD", "settings": {"functional": "r2SCAN"}, "run_in": "r²SCAN", "in_general": "Second-order perturbation theory (Allen, Heine and Cardona, non-adiabatic) shifts the ground state's band edges by PBEsol's or r²SCAN's harmonic phonons, corrected for long polar waves. Thermal expansion comes from a learned potential, which relaxes the crystal itself, and its effect from the ground state's method. Anharmonicity, spin–orbit coupling and excitons are omitted. PBE's zero-point shifts mostly lie within 25% of measured ones (Miglio and others, 2020), and slopes are usually too gentle. A run that names no functional takes r²SCAN where the tool allows that for the crystal, and otherwise PBEsol. In our tests on 15 crystals, r²SCAN's zero-point shifts were 40% over measured ones at the median. PBEsol's shifts are ABINIT's or Quantum ESPRESSO 7.5's, with our own pseudopotentials. r²SCAN's are VASP's, from displaced supercells. Our scripts join the sums and work out α, the expansion, supercells' force constants and, outside ABINIT, the longest waves.", "caveats": ["It is sometimes given in P-1, a subgroup of this structure's C2/m."]}, "values": {"zero-point_shift_of_the_gap_with_r²SCAN's_phonons_in_meV": null, "shift_of_the_gap_at_300_K_from_the_static_crystal's_with_r²SCAN's_phonons_in_meV": null, "change_of_the_gap_with_temperature_near_300_K_with_r²SCAN's_phonons_in_meV/K": null, "change_of_the_gap_with_temperature_near_300_K_at_a_fixed_lattice_with_r²SCAN's_phonons_in_meV/K": -0.448, "zero-point_shift_of_the_gap_at_a_fixed_lattice_with_r²SCAN's_phonons_in_meV": -55, "shift_of_the_gap_at_300_K_at_a_fixed_lattice_with_r²SCAN's_phonons_in_meV": -163, "band_gap_at_300_K_with_r²SCAN's_phonons_in_eV": null, "Fröhlich_coupling_α_of_the_more_strongly_coupled_carrier_with_r²SCAN's_phonons": 1.6}, "structure": {"cell": {"a": 13.865, "b": 4.25, "c": 9.355, "beta": 129.02}, "sites": [["Sb", "4i", 0.1322, 0, 0.2553], ["Te", "4i", 0.1761, 0, 0.5955], ["I", "4i", 0.4193, 0, 0.1359]], "relaxed_in": "r²SCAN+rVV10", "starting_structure": "a measured one from the Crystallography Open Database"}, "notes_on_the_results": {"notes": ["The gap with temperature, by the non-adiabatic theory of Allen, Heine and Cardona in VASP, with r²SCAN's electrons and harmonic phonons in the ground state's own cell. Between the ground state's band edges this calculation has a gap of 0.91 eV.", "At a fixed lattice, zero-point motion moves the valence edge (at a point near k = (0, 0.15, 0)) by +26 meV and the conduction edge (at a point near k = (0.27, 0, 0.38)) by −28, and so the gap by −55. At 300 K these are +91, −72 and −163 meV.", "For comparison, the long-range field of polar phonons alone would bind a hole by 20 meV (α = 1.6, with ⟨√m⟩² = 0.59 electron masses), and an electron by 14 meV (α = 1.1, with ⟨√m⟩² = 0.28 electron masses). That is Fröhlich's αħω, with ε∞ = 10.9, ε₀ = 42.6 and a mean polar phonon of 13 meV. The Born charges and ε∞ are by perturbation theory in our DFT code, with r²SCAN.", "The phonons' mean energy is 11 meV. The atoms' root mean square displacements along one axis at 0 and 300 K are, in pm: Sb 4.6 and 15.8; Te 4.3 and 14.6; I 4.9 and 15.8.", "The thermal expansion is left out, since in the learned potential PET-OMAD, which relaxes the structure in place of DFT, some modes change so steeply with strain that the approximation fails by 300 K, as it does near a soft mode or in a very anharmonic crystal. Taken at face value it gives a mean linear coefficient of 58.5 × 10⁻⁶/K.", "Without the expansion there are no totals. At a fixed lattice, the gap changes by −0.448 meV/K near 300 K.", "The phonons were calculated in one supercell, of 48 atoms and with one wave vector for its electrons, and interpolated to a mesh of 28×28×10, with a correction for longer polar waves. Halving that mesh moves the shifts at 0 and 300 K by 12 and 4 meV, and the slope by 0.07 meV/K. The sum's broadening, of 20 meV, makes the polar phonons' part of the slope a tenth or two too steep. The conduction edge's shift was taken 0.03 Å⁻¹ from it, at the nearest point that the sums' meshes hold, which makes it less sure. A few long sound waves come out imaginary or next to zero from the interpolation, and the imaginary ones are left out. Spin–orbit coupling is left out, which with Sb, Te and I can change an edge and its shift."]}, "run_times": {"this_calculation": ["Our DFT code, r²SCAN single point (6 atoms, 120 k-points): 12 s on 4 vCPUs (Intel Xeon).", "Our DFT code, r²SCAN DFPT permittivity and Born charges with their ground state (6 atoms, 120 k-points, 320-point k-mesh for the field's response in a reduced basis): 2.1 min on 16 vCPUs (AMD EPYC).", "The learned potential PET-OMAD, relaxation, and quasi-harmonic phonons in supercells (6-atom unit cell): 2.3 min on 4 vCPUs (AMD EPYC).", "Our DFT code, r²SCAN+rVV10 single point with band energies, 4 runs (6 atoms, 120 k-points): from 17 s (bands at 1 k-point) to 19 s (bands at 10 k-points) on 4 vCPUs (Intel Xeon), summing to 72 s."]}}